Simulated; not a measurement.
{"formula": "AgTaO3", "space_group": "R-3c", "property": "point defect", "of": {"defect": "O vacancy"}, "method": {"name": "DD-RSH-CAM supercell at one k-point, with the atoms held where r²SCAN left them after a search in PBEsol, and corrected for its size", "program": "VASP 6.6.1, with our DFT code for the band gap and the permittivities, and pydefect 0.10.1 for the correction", "known_error": "Seven anion vacancies' levels were 0.2 eV from measured ones on average."}, "notes": ["Only the nearest neighbours are listed, so longer bonds may be left out.", "The remaining notes are on the crystal's structure and ground state.", "r²SCAN puts Cu's and Ag's filled d levels too high, so such a compound's gap is typically 0.8 to 1.5 eV too narrow, and can close."], "caution": "Some of these results are doubtful; see the notes after them.", "structure": {"cell": {"a": 5.522, "c": 13.763}, "sites": [["Ag", "6a", 0, 0, 0.25], ["Ta", "6b", 0, 0, 0], ["O", "18e", 0.442, 0, 0.25]], "relaxed_in": "r²SCAN", "starting_structure": "a calculated one from the Materials Project"}, "values": {"host_band_gap_eV": 4.24, "stable_charges": [2, 0], "further_charges_may_be_stable": true, "transition_levels": [{"charges": "+2/0", "above_valence_band_eV": 3.33, "below_conduction_band_eV": 0.92}]}, "ground_state": {"method": "r²SCAN", "program": "our DFT code", "energy_above_hull_meV_per_atom": 0, "magnetic_order": "none"}, "notes_on_the_results": {"notes": ["Charges from +2 to 0 were calculated, in a supercell of 60 atoms whose images lie 9.6 Å apart. There, at one mean-value k-point, away from Γ, VASP relaxed seven defect structures with PBEsol, and then, with r²SCAN, the best at each charge that the defect held. A relaxation stops, often at its first step in the second functional, once it is predicted to gain under 4 meV more in the first or 8 meV in the second, and that gain is counted. One that runs out of steps may have up to 50 meV left. The size correction (after Kumagai and Oba) uses a static permittivity taken as over 200. In our DFT code's perturbation theory with r²SCAN a polar vibration is too near zero in frequency to fix the permittivity, and that vibration is taken as real and very soft.", "VASP then ran DD-RSH-CAM on three of the defect's structures and on the perfect cell, with the atoms held. Those are the states that were stable in r²SCAN or might become so, and the hybrid hasn't tested any other charge. The valence-band top is the perfect cell's highest level, moved by r²SCAN's step from its k-point to the true top, and the gap of 4.2 eV is DD-RSH-CAM's by our DFT code. These values leave out spin–orbit coupling, which narrows the ground state's gap by 0.06 eV. DD-RSH-CAM's share of exact exchange falls from 100% at short range to 17% at long range, which is the inverse of the crystal's electronic permittivity, and is half way between at 0.3 Å. Where a band edge is made of d levels whose shell isn't full, DD-RSH-CAM's gap can be far too wide: by 1 to 3 eV in the monoxides from MnO to NiO (Liu et al., 2020, J. Phys.: Condens. Matter 32, 015502). In our tests it is 0.7 eV too wide in TiO₂, whose shell is empty, and in LiCoO₂, whose cobalt has no moment, it is 6.5 eV where HSE06 gives 4.2.", "As the Fermi level rises through the gap, the defect's charge goes from +2 to 0. (+2/0) lies 3.33 eV above the valence-band top and 0.92 eV below the conduction-band bottom. It takes more than one electron at once, but there the charge +1 lies 0.07 eV higher, so near that a negative U isn't shown. No negative state was found to be stable in the gap.", "Counting from the valence-band top, the study from r²SCAN's energies, in HSE06's gap of 3.4 eV, has (+2/0) at 2.76 eV. That puts (+2/0) 0.61 eV below HSE06's conduction-band bottom.", "At a charge of +2, its 2 nearest Ta (at first 1.99 Å away) move about 0.25 Å outwards. At a charge of 0, one Ag atom nearby moves 1.0 Å towards the site, and then has 8 O at 2.65 to 3.06 Å, 2 Ta at 2.80 Å and 2 Ag at 2.92 Å.", "At a charge of +1, DD-RSH-CAM leaves a force of 0.7 eV/Å, net of any in the perfect cell, on an atom of a localised state that misses being stable by 0.07 eV, so that state might gain up to some tenths of an eV by relaxing.", "No run was made at a negative charge, since the search stops where PBEsol shows no level of the defect's own for more electrons, so such a state isn't ruled out."]}, "run_times": {"this_property": ["Our DFT code, r²SCAN DFPT permittivity and Born charges with their ground state (10 atoms, 5×5×5 k-mesh, further k-points of its own for the field's response): 16 s on 16 vCPUs (AMD EPYC).", "Our DFT code, RPA@r²SCAN dielectric matrix at one q-point with its ground state (10 atoms, 4 k-points, 1,087 empty bands, 150 eV screening cutoff): 7 s on 16 vCPUs (AMD EPYC).", "Our DFT code, DD-RSH-CAM single point (10 atoms, 4×4×4 k-mesh): 22 s on 16 vCPUs (AMD EPYC).", "Our DFT code, DD-RSH-CAM's screened stand-in single point with band energies (10 atoms, 4×4×4 k-mesh, bands at 2 k-points): 25 s on 16 vCPUs (AMD EPYC).", "Our DFT code, HSE06 single point with band energies (10 atoms, 4×4×4 k-mesh, bands at 2 k-points): 22 s on 16 vCPUs (AMD EPYC).", "Our DFT code, r²SCAN single point with band energies (10 atoms, 196 k-points, bands at 4 k-points): 9 s on 4 vCPUs (AMD EPYC).", "Our DFT code, r²SCAN DFPT Γ-point phonons, permittivity and Born charges with their ground state (10 atoms, 5×5×5 k-mesh, further k-points of its own for the field's response): 20 s on 16 vCPUs (AMD EPYC).", "Our DFT code, r²SCAN DFPT Γ-point phonons with their ground state (10 atoms, 8×8×8 k-mesh): 35 s on 16 vCPUs (AMD EPYC).", "pydefect, finite-size charge corrections, 9 runs: 2 to 3 s each on 4 vCPUs (AMD EPYC), summing to 24 s.", "Its runs, timed or not, include those on the perfect crystal, and the semilocal search for the defect's structures."]}}